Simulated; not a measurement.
{"formula": "AcCuCl4", "space_group": "I4_1/a", "property": "relaxed structure and formation energy", "method": {"name": "r²SCAN+rVV10", "program": "dft", "known_error": "On compounds with a large volume per atom in our tests, it missed measured formation enthalpies by 0.06 eV per atom and volumes by 1.7% on average."}, "notes": ["The values with spin–orbit coupling rest on a further run, with no atom moved. All the others leave it out.", "The hull is built from a list of measured and predicted phases of these elements, in the same method. Most of those were relaxed by a learned potential and then loosely by DFT, which in a few left the potential's cell as it was.", "In our tests the cohesive energies of 22 transition metals missed by 0.4 eV per atom on average, and a compound carries its elements' errors in proportion.", "The formation energy is relative to fcc Cu, fcc Ac and Cl₂ molecules.", "Our list of phases has no other structure of this formula, so none was compared.", "r²SCAN binds monovalent Cu in halides too weakly against divalent Cu and the metal, by 0.3 to 0.5 eV for each Cu atom in our tests against measurement. So it makes the real CuCl, CuBr and CuI unstable, and halides with less Cu too stable.", "Actinium has no stable isotope, so this crystal is radioactive.", "r²SCAN+rVV10 puts Cu's and Ag's filled d levels too high, so such a compound's gap is typically 1 to 2 eV too narrow, and can close."], "structure": {"origin_choice": 2, "cell": {"a": 6.553, "c": 14.098}, "sites": [["Cu", "4a", 0, 0.25, 0.125], ["Ac", "4b", 0, 0.25, 0.625], ["Cl", "16f", 0.1561, 0.0145, 0.7939]], "relaxed_in": "r²SCAN+rVV10", "before_relaxation": {"source": "a calculated one from the Alexandria database", "space_group": "C2/c", "cell": {"a": 9.382, "b": 14.172, "c": 6.637, "beta": 134.83}, "sites": [["Cu", "4e", 0, 0.1203, 0.25], ["Ac", "4e", 0, 0.626, 0.25], ["Cl", "8f", 0.1542, 0.2037, 0.1348], ["Cl", "8f", 0.2291, 0.4544, 0.3235]]}}, "values": {"formation_energy_eV_per_atom": -2.134, "energy_above_hull_meV_per_atom": 52, "cohesive_energy_eV_per_atom": 4.34, "band_gap_eV": 3.05, "gap_is_direct": false, "least_direct_gap_eV": 3.09, "density_g_per_cm3": 4.74, "volume_Å3_per_atom": 25.23, "magnetic_order": "none", "formation_energy_with_spin_orbit_eV_per_atom": -2.129, "band_gap_with_spin_orbit_eV": 3.04, "least_direct_gap_with_spin_orbit_eV": 3.07, "dimensions_of_bonding": 3, "is_polar": false, "nearest_neighbours_Å": {"Cu–Cl": 2.31, "Ac–Cl": 2.96}, "neighbours": {"Cu": "4 Cl at 2.31 Å [CuCl₄ tetrahedron, angles 104 to 121°]", "Ac": "8 Cl (4 at 2.96 and 4 at 3.02 Å) [AcCl₈ triangular dodecahedron]", "Cl": "1 Cu at 2.31 Å and 2 Ac at 2.96 and 3.02 Å"}, "lowest_mixture_of_other_formulas": [{"formula": "AcCl3", "space_group": "P6_3/m", "share_of_atoms": 0.667, "formation_energy_eV_per_atom": -2.962, "structure_is_from": "the Materials Project"}, {"formula": "Cu3Cl4", "space_group": "I-42m", "share_of_atoms": 0.292, "formation_energy_eV_per_atom": -0.725, "structure_is_from": "OQMD"}, {"formula": "Cu", "share_of_atoms": 0.042}], "energy_above_that_mixture_meV_per_atom": 52}, "notes_on_the_results": {"notes": ["DFT reaches this structure both by itself and after a learned potential has taken the relaxation's first steps. No distortion of lower symmetry was looked for, except any that an order of spins or orbitals brings, so the crystal may be unstable against one.", "The crystal's relaxation began in space group C2/c with 12 atoms in the primitive cell, and ended within 0.03 Å of the higher symmetry of space group I4_1/a.", "Through its 4 Cl, Cu shares corners with 8 Ac. Through its 8 Cl, Ac shares edges with 4 Ac, and corners with 8 Cu.", "No moments survive from a start with parallel spins.", "The band gap is indirect, from Γ to a point near k = (0.57, 0.19, 0). The least direct gap lies at a point near k = (0.57, 0.18, 0). Here k is in the reciprocal axes of the conventional cell."]}, "run_times": {"relaxation_and_ground_state": ["The learned potential PET-MAD, first guess at the structure, which DFT may not use (12 atoms): 17 s on 4 vCPUs (AMD EPYC).", "r²SCAN+rVV10 single point, 3 runs (12 atoms): from 34 s (3×3×3 k-mesh) to 1.7 min (32 k-points, spin-polarised) on 4 vCPUs (Intel Xeon), summing to 4.0 min.", "r²SCAN+rVV10 relaxation, 3 runs (12 atoms): from 53 s (128 k-points, 2 steps) to 2.5 min (32 k-points, 10 steps) on 16 vCPUs (Intel Xeon), summing to 4.3 min.", "r²SCAN+rVV10 single point with band energies (12 atoms, 32 k-points, bands at 91 k-points): 21 s on 16 vCPUs (Intel Xeon).", "r²SCAN+rVV10 single point with band energies (12 atoms, 32 k-points, bands at 29 k-points): 51 s on 4 vCPUs (Intel Xeon).", "r²SCAN+rVV10+SOC single point with band energies (12 atoms, 3×3×3 k-mesh, bands at 12 k-points): 48 s on 16 vCPUs (Intel Xeon).", "Together these used 1.8 vCPU-hours."]}}